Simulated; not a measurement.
{"formula": "C9H11CuNO3", "space_group": "P-1", "property": "effective masses", "method": {"name": "r²SCAN+rVV10 without spin–orbit coupling or phonons, as the bare bands' conductivity masses, averaged over each edge's carriers at 300 K", "program": "The DFT code and BoltzTraP2 26.3.1"}, "notes": ["A carrier's mass is the harmonic mean over directions.", "The distance to the next band is the least at one k-point, among the states within 0.1 eV of the edge.", "The moments are held in their order, which a real crystal may have lost at 300 K. Another order, even of nearly the same energy, can halve or double a heavy mass.", "Values are capped at 50 mₑ. A heavier mass is only rough, and the interpolation's noise can make it far too light.", "Coordinates of k are in the reciprocal axes of the conventional cell.", "The remaining notes are on the crystal's structure and ground state.", "r²SCAN binds monovalent Cu in oxides too weakly against divalent Cu and the metal, by about 0.1 eV for each Cu atom in our test against measurement. So it makes Cu₂O unstable against CuO and Cu, though the real one is stable.", "Without a U, the gap in r²SCAN+rVV10 of a compound with moments on an open d shell can be several times too narrow.", "r²SCAN+rVV10 can choose the wrong magnetic order, or give one to a crystal that really has none."], "caution": "Some of these results are doubtful; see the notes after them.", "structure": {"cell": {"a": 7.225, "b": 7.8, "c": 8.513, "alpha": 99.83, "beta": 103.74, "gamma": 95.06}, "sites": [["N", "2i", 0.2164, 0.3669, 0.4823], ["H", "2i", 0.0236, 0.9237, 0.1302], ["H", "2i", 0.1069, 0.8964, 0.8415], ["H", "2i", 0.2095, 0.1814, 0.098], ["H", "2i", 0.2365, 0.5308, 0.7033], ["H", "2i", 0.2249, 0.4799, 0.1217], ["H", "2i", 0.28, 0.8078, 0.596], ["H", "2i", 0.2681, 0.7815, 0.2979], ["H", "2i", 0.3286, 0.1093, 0.2758], ["H", "2i", 0.3042, 0.7271, 0.0041], ["H", "2i", 0.4802, 0.6187, 0.9259], ["H", "2i", 0.4597, 0.8428, 0.9159], ["Cu", "2i", 0.1385, 0.1678, 0.5772], ["C", "2i", 0.0226, 0.0478, 0.2132], ["C", "2i", 0.2035, 0.1703, 0.2228], ["C", "2i", 0.2154, 0.3501, 0.3217], ["C", "2i", 0.2378, 0.5281, 0.576], ["C", "2i", 0.2295, 0.4983, 0.2519], ["C", "2i", 0.2591, 0.6802, 0.5154], ["C", "2i", 0.2523, 0.6646, 0.3489], ["C", "2i", 0.4109, 0.1966, 0.842], ["C", "2i", 0.4509, 0.7422, -0.0099], ["O", "2i", 0.0192, 0.0154, 0.3686], ["O", "2i", 0.2655, 0.2802, 0.8064], ["O", "2i", 0.4396, 0.0702, 0.7441]], "relaxed_in": "r²SCAN+rVV10", "starting_structure": "a measured one from the Crystallography Open Database"}, "values": {"electron_mass_mₑ": "over 50", "electron_masses_by_direction_mₑ": {"at 23° from the normal to the ac plane": "over 50", "at 21° from [1−10]": "over 50", "at 5° from c": "over 50"}, "electron_density_of_states_mass_mₑ": 24, "effective_density_of_conduction_states_at_300_K_per_cm3": 2.9e+21, "conduction_bottom_at": "zone-boundary point k = (0.5, 0, 0)", "distance_to_the_next_conduction_band_of_its_spin_eV": 0.82, "hole_mass_mₑ": "over 50", "hole_masses_by_direction_mₑ": {"at 10° from [101]": 46, "at 21° from [10−1]": "over 50", "at 6° from the normal to the ac plane": "over 50"}, "hole_density_of_states_mass_mₑ": 23, "effective_density_of_valence_states_at_300_K_per_cm3": 2.7e+21, "valence_top_at": "zone-boundary point k = (0, 0.5, −0.5)", "distance_to_the_next_valence_band_of_its_spin_eV": 0.36}, "ground_state": {"method": "r²SCAN+rVV10", "program": "dft", "energy_above_hull_meV_per_atom": 188, "magnetic_order": "antiferromagnetic"}, "notes_on_the_results": {"notes": ["Electrons, whose edge lies at the zone-boundary point k = (0.5, 0, 0): 200 mₑ at 23° from the normal to the ac plane, 360 at 21° from [1−10] and 740 at 5° from c, with a harmonic mean of 330. Their density-of-states mass, with all bands and valleys, is 23.8 mₑ. At the edge's own wavevector, the next band of its spin lies 0.87 eV higher. Among the states within 0.1 eV of the edge, that vertical distance falls to about 0.82 eV.", "The valence band comes within 0.02 eV of its top at the zone-boundary point k = (0.5, 0, 0) too.", "Holes, whose edge lies at the zone-boundary point k = (0, 0.5, −0.5): 46.5 mₑ at 10° from [101], 260 at 21° from [10−1] and 820 at 6° from the normal to the ac plane, with a harmonic mean of 110. Their band comes within 0.02 eV of that edge at the zone-boundary point k = (0.5, 0, 0), where the gap counts as direct. Their density-of-states mass, with all bands and valleys, is 22.8 mₑ. At the edge's own wavevector, the next band of its spin lies 0.39 eV lower. Among the states within 0.1 eV of the edge, that vertical distance falls to about 0.36 eV.", "HSE06 puts the conduction bottom at zone-boundary point k = (0.5, 0.5, −0.5), so the electrons' masses may differ from these.", "The gap of these bands, 1.91 eV, is well under HSE06's, 4.14, but HSE06 can overstate the gaps of such compounds, so either may be the nearer.", "The remaining notes are on the crystal's structure and ground state.", "Its volume ends 8% smaller and its cell's a ends 6% shorter than in the measured structure from which it began. The calculation leaves out thermal and zero-point expansion."], "on_the_method": {"known_error": "We have no test on magnets or on crystals of molecules or on bands as narrow as its electrons' and holes', whose masses depend strongly on the functional, and whose real carriers often hop as small polarons."}}, "run_times": {"this_property": ["r²SCAN+rVV10 single point with band energies, 5 runs (50 atoms, 96 k-points, spin-polarised): from 39 s (bands at 1 k-point) to 2.9 min (bands at 320 k-points) on 16 vCPUs (AMD EPYC), summing to 9.1 min.", "BoltzTraP2, band interpolation and Boltzmann transport (50 atoms, 8 bands, 61 irreducible k-points): 4 s on 4 vCPUs (AMD EPYC).", "Together these used 2.4 vCPU-hours."]}}